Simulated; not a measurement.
{"formula": "V6PdPt", "space_group": "Pm-3", "property": "a calculation that gave no result", "of": {"calculation": "magnetocrystalline anisotropy", "settings": {"functional": "r2SCAN", "self-consistent": false}}, "method": {"name": "magnetocrystalline anisotropy, for the crystal as relaxed in r²SCAN", "program": "dft"}, "notes": ["The remaining notes are on the crystal's structure and ground state.", "r²SCAN can give a metal moments that are too large, or that the real one lacks, and can choose the wrong order."], "structure": {"cell": {"a": 4.796}, "sites": [["V", "6f", 0.2507, 0, 0.5], ["Pd", "1a", 0, 0, 0], ["Pt", "1b", 0.5, 0.5, 0.5]], "relaxed_in": "r²SCAN", "starting_structure": "a calculated one from the Open Quantum Materials Database"}, "ground_state": {"method": "r²SCAN", "program": "dft", "energy_above_hull_meV_per_atom": 27, "magnetic_order": "antiferromagnetic"}, "notes_on_the_results": {"notes": ["The anisotropy is not settled, since the spins' response to spin–orbit coupling comes out unstable. An unstable response may be the method's fault, or the calculated collinear order may be no minimum."]}, "run_times": {"this_calculation": ["r²SCAN single point with force-theorem magnetic anisotropy, stopped by an error, 3 runs (8 atoms, 384 k-points, spin-polarised): 95 s to 2.5 min each on 16 vCPUs (AMD EPYC), summing to 6.0 min."]}}